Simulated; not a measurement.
{"formula": "C4H14Cl2N2Pd", "space_group": "P2_1/c", "property": "electric field gradients and quadrupole couplings", "method": {"name": "r²SCAN+rVV10", "program": "dft", "known_error": "In our tests on 74 crystals, 83 quadrupole couplings of various elements lay typically 10% from the measured ones, and within 25% four times in five, though small ones can be far off."}, "notes": ["The gradients are for atoms at rest. Vzz is the tensor's principal value of largest size. A coupling is the size of eQVzz/h, for the isotope's tabulated quadrupole moment Q (Stone, IAEA, INDC(NDS)-0833, 2021). A site's number counts its element's sites in the structure's order.", "Our tests had no ²H, and no ¹⁴N in a molecule. Where water or a CH₃, NH₃ or NH₄ group turns, a measured coupling is an average, and can be far smaller.", "The remaining notes are on the crystal's structure and ground state.", "In a crystal of molecules, the gap in r²SCAN+rVV10 was typically 35 to 45% narrower than by G₀W₀ in our tests."], "structure": {"cell": {"a": 7.579, "b": 5.966, "c": 10.022, "beta": 100.06}, "sites": [["N", "4e", 0.1938, 0.209, 0.1013], ["H", "4e", 0.1344, 0.2161, 0.6741], ["H", "4e", 0.1352, 0.0274, 0.4598], ["H", "4e", 0.301, 0.5445, 0.7368], ["H", "4e", 0.3325, -0.0113, 0.5824], ["H", "4e", 0.3295, 0.1854, 0.4476], ["H", "4e", 0.4119, 0.5046, 0.5957], ["H", "4e", 0.4455, 0.1916, 0.2308], ["Pd", "2a", 0, 0, 0], ["C", "4e", 0.2513, 0.1116, 0.5176], ["C", "4e", 0.3478, 0.0794, 0.1711], ["Cl", "4e", 0.1716, 0.5846, 0.3365]], "relaxed_in": "r²SCAN+rVV10", "starting_structure": "a measured one from the Crystallography Open Database"}, "values": {"sites": {"N": {"Vzz_1e21_V_per_m2": -4.46, "asymmetry": 0.6, "isotope": "14N", "quadrupole_coupling_size_MHz": 2.21, "highest_NQR_line_MHz": 1.98}, "H1": {"Vzz_1e21_V_per_m2": 3.08, "asymmetry": 0.1, "isotope": "2H", "quadrupole_coupling_size_MHz": 0.213, "highest_NQR_line_MHz": 0.165}, "H2": {"Vzz_1e21_V_per_m2": 2.79, "asymmetry": 0.07, "isotope": "2H", "quadrupole_coupling_size_MHz": 0.193, "highest_NQR_line_MHz": 0.148}, "H3": {"Vzz_1e21_V_per_m2": 2.68, "asymmetry": 0.07, "isotope": "2H", "quadrupole_coupling_size_MHz": 0.185, "highest_NQR_line_MHz": 0.142}, "H4": {"Vzz_1e21_V_per_m2": 2.73, "asymmetry": 0.07, "isotope": "2H", "quadrupole_coupling_size_MHz": 0.189, "highest_NQR_line_MHz": 0.145}, "H5": {"Vzz_1e21_V_per_m2": 2.8, "asymmetry": 0.07, "isotope": "2H", "quadrupole_coupling_size_MHz": 0.193, "highest_NQR_line_MHz": 0.148}, "H6": {"Vzz_1e21_V_per_m2": 2.77, "asymmetry": 0.07, "isotope": "2H", "quadrupole_coupling_size_MHz": 0.191, "highest_NQR_line_MHz": 0.147}, "H7": {"Vzz_1e21_V_per_m2": 2.72, "asymmetry": 0.07, "isotope": "2H", "quadrupole_coupling_size_MHz": 0.188, "highest_NQR_line_MHz": 0.144}, "Pd": {"Vzz_1e21_V_per_m2": null}, "C1": {"Vzz_1e21_V_per_m2": 3.05, "asymmetry": 0.1}, "C2": {"Vzz_1e21_V_per_m2": 3.05, "asymmetry": 0.18}, "Cl": {"Vzz_1e21_V_per_m2": 16.2, "asymmetry": 0.14, "Vzz_axis": "towards a neighbouring Pd", "isotope": "35Cl", "quadrupole_coupling_size_MHz": 32.0, "highest_NQR_line_MHz": 16.1}}}, "ground_state": {"method": "r²SCAN+rVV10", "program": "dft", "energy_above_hull_meV_per_atom": 141, "magnetic_order": "none"}, "notes_on_the_results": {"notes": ["In 10²¹ V/m², Vzz comes out as −9.78 (asymmetry 0.20) at Pd. That isn't given as a value, since it's what is left of large parts that cancel, on which our codes have disagreed.", "Among the atoms of Cl, Vzz lies along 2 different directions.", "By Löwdin's projections, Cl's p orbital along the axis of Vzz holds 1.67 electrons, and the two across it 1.95 each on average. These counts move charge from anions to cations, so they compare only between sites with like neighbours, and to about 0.03 electron. In our tests such counts followed large changes of a gradient, but not always those of about 10%.", "The remaining notes are on the crystal's structure and ground state.", "Its volume ends 7% smaller than in the measured structure from which it began. The calculation leaves out thermal and zero-point expansion."]}, "run_times": {"this_property": ["r²SCAN+rVV10 single point with electric field gradients (46 atoms, 80 k-points): 13 s on 16 vCPUs (AMD EPYC).", "r²SCAN+rVV10 single point (46 atoms, 80 k-points): 12 s on 16 vCPUs (AMD EPYC).", "Together these used 6.7 vCPU-minutes."]}}